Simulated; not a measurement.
{"formula": "Zr2IrGa8", "space_group": "P4/mmm", "property": "Bader charges", "method": {"name": "r²SCAN, with Bader's analysis of the density", "program": "our DFT code", "known_error": "In our tests on over 100 crystals, our DFT code's and VASP's mean charges of an element differed by 0.01 e in the median, and by about 0.3 e at most, in perchlorates, where our DFT code's match a calculation with all the electrons."}, "notes": ["Sites are numbered by element in the order of the structure's list, and are given only where an element's atoms differ by 0.05 e or more.", "A Bader charge is not an oxidation state: in a salt it's usually smaller, and in an alloy it also counts how the atoms share the space.", "Our own script averages the atoms' charges, and gives any maximum of the density on a bond between two like atoms of a non-metal or metalloid to those atoms.", "Electrons between the atoms, as in an electride, count as an atom's unless the density has a maximum there.", "The values leave out spin–orbit coupling."], "values": {"mean_charges_e": {"Zr": 1.34, "Ir": -1.46, "Ga": -0.15}, "charges_of_unlike_sites_e": {"Ga1": -0.47, "Ga2": -0.44, "Ga3": 0.15}, "mean_basin_volumes_Å3": {"Zr": 14.9, "Ir": 21.8, "Ga": 17.0}}, "structure": {"cell": {"a": 4.189, "c": 10.702}, "sites": [["Zr", "2g", 0, 0, 0.3139], ["Ir", "1a", 0, 0, 0], ["Ga", "2e", 0, 0.5, 0.5], ["Ga", "2h", 0.5, 0.5, 0.3113], ["Ga", "4i", 0, 0.5, 0.1286]], "relaxed_in": "r²SCAN", "starting_structure": "a calculated one, made by putting other elements into a structure from the Materials Project or the Crystallography Open Database and relaxing it with the learned potential PET-OMat"}, "ground_state": {"method": "r²SCAN", "program": "our DFT code", "energy_above_hull_meV_per_atom": 17, "magnetic_order": "none"}, "run_times": {"this_property": ["Our DFT code, r²SCAN single point with Bader charges (11 atoms, 486 k-points): 34 s on 4 vCPUs (AMD EPYC)."]}}